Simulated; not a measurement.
{"formula": "Mg3Ru2", "space_group": "P4_132", "property": "electric field gradients and quadrupole couplings", "method": {"name": "r²SCAN", "program": "dft", "known_error": "In our tests on 74 crystals, 83 quadrupole couplings of various elements lay typically 10% from the measured ones, and within 25% four times in five, though small ones can be far off."}, "notes": ["The gradients are for atoms at rest. Vzz is the tensor's principal value of largest size. A coupling is the size of eQVzz/h, for the isotope's tabulated quadrupole moment Q (Stone, IAEA, INDC(NDS)-0833, 2021)."], "caution": "Some of these results are doubtful; see the notes after them.", "structure": {"cell": {"a": 6.911}, "sites": [["Mg", "12d", 0.125, 0.2059, 0.4559], ["Ru", "8c", 0.0754, 0.0754, 0.0754]], "relaxed_in": "r²SCAN", "starting_structure": "a measured one from the Crystallography Open Database"}, "values": {"sites": {"Mg": {"Vzz_1e21_V_per_m2": 1.96, "asymmetry": 0.09, "Vzz_axis": "at 79° to its shortest bond (to Ru)", "isotope": "25Mg", "quadrupole_coupling_size_MHz": 9.41, "highest_NQR_line_MHz": 2.82}, "Ru": {"Vzz_1e21_V_per_m2": -7.07, "asymmetry": 0.0, "isotope": "101Ru", "quadrupole_coupling_size_MHz": 78.7, "highest_NQR_line_MHz": 23.6}}}, "ground_state": {"method": "r²SCAN", "program": "dft", "energy_above_hull_meV_per_atom": 0, "magnetic_order": "none"}, "notes_on_the_results": {"notes": ["Among the atoms of Mg, Vzz lies along 12 different directions.", "At Ru, a coarser mesh of k-points may change the gradient by up to a quarter, or by 0.04 × 10²¹ V/m² where it is small."]}, "run_times": {"this_property": ["r²SCAN single point with electric field gradients (20 atoms, 9×9×9 k-mesh): 16 s on 16 vCPUs (AMD EPYC).", "r²SCAN single point with electric field gradients (20 atoms, 7×7×7 k-mesh): 28 s on 4 vCPUs (AMD EPYC).", "Together these used 6.1 vCPU-minutes."]}}